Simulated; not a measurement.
{"formula": "Ba3InS4Cl", "space_group": "I4/mcm", "property": "formation and cohesive energy", "units": {"formation energy": "eV per atom", "cohesive energy": "eV per atom"}, "notes": ["The measured volume is a single paper's, mostly at room temperature, and other papers' can differ from it by 1 or 2%.", "These energies are for 0 K, without zero-point motion, and without spin–orbit coupling unless their method names it.", "The starting structure is a measured one from the Crystallography Open Database, with 18 atoms in the primitive cell.", "A method without structure_from relaxed the crystal itself. Its time sums all of its runs on this crystal, with any search of magnetic orders. A method with structure_from starts from that ground state, whose runs its time leaves out, and so does one with relaxed_again_from, which then relaxes the crystal by its own method. Runs on elements and free atoms, which many crystals share, are mostly left out too. Machines differ, so like runs' times can differ severalfold. K-points are counted before symmetry."], "calculated": {"the local density approximation": [{"method": "LDA", "program": "our DFT code", "notes": ["Its PAW files were made for PBE, and in tests two programs' LDA formation energies typically differed by 0.01 eV per atom, and by 0.02 in oxides."], "values": {"formation energy": -1.917}, "volume_above_measured_percent": -6.4, "vCPU_hours": 0.091, "longest_run": "Our DFT code, LDA single point with band energies (18 atoms, 3×3×3 k-mesh, bands at 37 k-points): 28 s on 4 vCPUs (AMD EPYC)"}], "GGAs": [{"method": "BLYP", "program": "our DFT code", "values": {"formation energy": -1.86}, "volume_above_measured_percent": 10.1, "vCPU_hours": 0.11, "longest_run": "Our DFT code, BLYP single point with band energies (18 atoms, 16 k-points, bands at 37 k-points): 33 s on 4 vCPUs (AMD EPYC)"}, {"method": "PBE", "program": "VASP 6.6.1", "values": {"formation energy": -1.802}, "volume_above_measured_percent": 3.2}, {"method": "PBE", "program": "our DFT code", "values": {"formation energy": -1.807}, "volume_above_measured_percent": 3.2, "vCPU_hours": 0.099, "longest_run": "Our DFT code, PBE single point with band energies (18 atoms, 16 k-points, bands at 38 k-points): 23 s on 4 vCPUs (AMD EPYC)"}, {"method": "PBEsol", "program": "our DFT code", "values": {"formation energy": -1.848}, "volume_above_measured_percent": -2.9, "vCPU_hours": 0.1, "longest_run": "Our DFT code, PBEsol single point with band energies (18 atoms, 3×3×3 k-mesh, bands at 38 k-points): 29 s on 4 vCPUs (AMD EPYC)"}, {"method": "PBEsol", "program": "VASP 6.6.1", "values": {"formation energy": -1.844}, "volume_above_measured_percent": -2.9}, {"method": "revPBE", "program": "our DFT code", "values": {"formation energy": -1.736}, "volume_above_measured_percent": 7.1, "vCPU_hours": 0.11, "longest_run": "Our DFT code, revPBE single point with band energies (18 atoms, 16 k-points, bands at 38 k-points): 26 s on 4 vCPUs (AMD EPYC)"}, {"method": "RPBE", "program": "our DFT code", "values": {"formation energy": -1.73}, "volume_above_measured_percent": 8.6, "vCPU_hours": 0.11, "longest_run": "Our DFT code, RPBE single point with band energies (18 atoms, 16 k-points, bands at 37 k-points): 32 s on 4 vCPUs (AMD EPYC)"}], "GGAs with dispersion forces": [{"method": "BEEF-vdW", "program": "VASP 6.6.1", "values": {"formation energy": -1.896}, "volume_above_measured_percent": 5.0}, {"method": "optB86b-vdW", "program": "VASP 6.6.1", "values": {"formation energy": -1.95}, "volume_above_measured_percent": -0.9}, {"method": "optB88-vdW", "program": "VASP 6.6.1", "values": {"formation energy": -1.993}, "volume_above_measured_percent": 0.8}, {"method": "PBE+D3", "program": "our DFT code", "values": {"formation energy": -1.906}, "volume_above_measured_percent": -1.2, "vCPU_hours": 0.1, "longest_run": "Our DFT code, PBE+D3 single point with band energies (18 atoms, 3×3×3 k-mesh, bands at 38 k-points): 25 s on 4 vCPUs (AMD EPYC)"}, {"method": "rev-vdW-DF2", "program": "VASP 6.6.1", "values": {"formation energy": -1.932}, "volume_above_measured_percent": -0.5}, {"method": "revPBE+D3", "program": "our DFT code", "values": {"formation energy": -1.926}, "volume_above_measured_percent": -1.6, "vCPU_hours": 0.11, "longest_run": "Our DFT code, revPBE+D3 single point with band energies (18 atoms, 3×3×3 k-mesh, bands at 38 k-points): 22 s on 4 vCPUs (AMD EPYC)"}, {"method": "rVV10", "program": "VASP 6.6.1", "values": {"formation energy": -1.925}, "volume_above_measured_percent": 2.2}, {"method": "vdW-DF-cx", "program": "VASP 6.6.1", "values": {"formation energy": -1.931}, "volume_above_measured_percent": -2.4}, {"method": "vdW-DF2", "program": "VASP 6.6.1", "values": {"formation energy": -2.001}, "volume_above_measured_percent": 9.5}, {"method": "vdW-DF3-opt2", "program": "VASP 6.6.1", "values": {"formation energy": -1.94}, "volume_above_measured_percent": -1.3}], "meta-GGAs": [{"method": "LAK", "program": "VASP 6.6.1", "values": {"formation energy": -2.137}, "volume_above_measured_percent": 5.0}, {"method": "MS2", "program": "VASP 6.6.1", "values": {"formation energy": -1.959}, "volume_above_measured_percent": 0.9}, {"method": "revTPSS", "program": "VASP 6.6.1", "notes": ["In our tests this functional took one or more elements, which it isn't run on, to energies that seem too low by over 0.1 eV per atom. A compound could do the same."], "values": {"formation energy": -1.904}, "volume_above_measured_percent": 0.5}, {"method": "r²SCAN", "program": "our DFT code", "values": {"formation energy": -2.107, "cohesive energy": 4.51}, "volume_above_measured_percent": 1.9, "vCPU_hours": 0.097, "longest_run": "Our DFT code, r²SCAN single point (18 atoms, 16 k-points, spin-polarised): 11 s on 4 vCPUs (AMD EPYC)"}, {"method": "r²SCAN", "program": "VASP 6.6.1", "values": {"formation energy": -2.108, "cohesive energy": 4.5}, "volume_above_measured_percent": 1.9}, {"method": "r²SCAN", "program": "ABINIT 10.8.3", "values": {"formation energy": -2.088}, "volume_above_measured_percent": 3.0}, {"method": "r²SCAN+D3", "program": "our DFT code", "values": {"formation energy": -2.148}, "volume_above_measured_percent": -0.1, "vCPU_hours": 0.16, "longest_run": "Our DFT code, r²SCAN+D3 single point with band energies (18 atoms, 16 k-points, bands at 38 k-points): 19 s on 16 vCPUs (Intel Xeon)"}, {"method": "r²SCAN+D4", "program": "our DFT code", "values": {"formation energy": -2.129}, "volume_above_measured_percent": 0.6, "vCPU_hours": 0.11, "longest_run": "Our DFT code, r²SCAN+D4 single point (18 atoms, 16 k-points, spin-polarised): 17 s on 4 vCPUs (AMD EPYC)"}, {"method": "r²SCAN+rVV10", "program": "our DFT code", "values": {"formation energy": -2.144, "cohesive energy": 4.69}, "volume_above_measured_percent": -0.2, "vCPU_hours": 0.097, "longest_run": "Our DFT code, r²SCAN+rVV10 single point (18 atoms, 16 k-points, spin-polarised): 11 s on 4 vCPUs (AMD EPYC)"}, {"method": "SCAN", "program": "VASP 6.6.1", "values": {"formation energy": -2.108}, "volume_above_measured_percent": 1.3}], "hybrid functionals": [{"method": "B3LYP", "program": "our DFT code", "values": {"formation energy": -2.041}, "volume_above_measured_percent": 7.2, "vCPU_hours": 0.51, "longest_run": "Our DFT code, B3LYP relaxation (18 atoms, 2×2×2 k-mesh, 5 steps): 50 s on 16 vCPUs (Intel Xeon)"}, {"method": "HSE06", "program": "our DFT code", "values": {"formation energy": -1.978}, "volume_above_measured_percent": 1.6, "vCPU_hours": 0.36, "longest_run": "Our DFT code, HSE06 single point with band energies (18 atoms, 16 k-points, bands at 4 k-points): 30 s on 16 vCPUs (AMD EPYC)"}, {"method": "HSE06", "program": "VASP 6.6.1", "values": {"formation energy": -1.971}, "volume_above_measured_percent": 1.6}, {"method": "HSE06+D3", "program": "our DFT code", "values": {"formation energy": -2.12}, "volume_above_measured_percent": -4.1, "vCPU_hours": 0.45, "longest_run": "Our DFT code, HSE06 single point with band energies (18 atoms, 16 k-points, bands at 3 k-points): 36 s on 16 vCPUs (Intel Xeon)"}, {"method": "HSEsol", "program": "our DFT code", "values": {"formation energy": -2.019}, "volume_above_measured_percent": -2.5, "vCPU_hours": 1.0, "longest_run": "Our DFT code, HSEsol relaxation (18 atoms, 2×2×2 k-mesh, 5 steps): 2.5 min on 16 vCPUs (AMD EPYC)"}, {"method": "PBE0", "program": "our DFT code", "values": {"formation energy": -2.007}, "volume_above_measured_percent": 1.5, "vCPU_hours": 0.45, "longest_run": "Our DFT code, PBE0 single point with band energies (18 atoms, 16 k-points, bands at 4 k-points): 43 s on 16 vCPUs (AMD EPYC)"}, {"method": "r²SCAN0", "program": "our DFT code", "values": {"formation energy": -2.199}, "volume_above_measured_percent": 1.1, "vCPU_hours": 0.57, "longest_run": "Our DFT code, r²SCAN0 relaxation (18 atoms, 2×2×2 k-mesh, 4 steps): 56 s on 16 vCPUs (Intel Xeon)"}, {"method": "r²SCANh", "program": "our DFT code", "values": {"formation energy": -2.145}, "volume_above_measured_percent": 1.6, "vCPU_hours": 0.52, "longest_run": "Our DFT code, r²SCANh single point with band energies (18 atoms, 16 k-points, bands at 4 k-points): 54 s on 16 vCPUs (Intel Xeon)"}]}, "without_a_value": [{"methods": ["AM05 in VASP"], "why": "It ran, and gave no value of this that we count. Its report says: Elemental S couldn't be calculated in AM05, so there is no formation energy."}, {"methods": ["r²SCAN-L in VASP"], "why": "Our set-up doesn't run it."}, {"methods": ["OFR2 in VASP"], "why": "Our set-up doesn't run it."}], "notes_on_the_results": {"notes_on_several_methods": [{"methods": ["PBE+D3", "revPBE+D3", "rVV10", "r²SCAN+D3", "r²SCAN+D4", "HSE06+D3"], "note": "Its formation energy is from bcc Ba (space group Im-3m), fcc In (space group Fm-3m, not its usual form), orthorhombic S₈ (space group Fddd) and Cl₂ molecules."}]}}